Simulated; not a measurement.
{"formula": "AgAu3InGa", "space_group": "P2_1/m", "property": "optical response and colour of a metal", "method": {"name": "r²SCAN", "program": "dft", "known_error": "In our tests on 21 metals, its reflectance near 633 nm missed the measured one by 4 percentage points in the median, but by 19 to 28 in copper, TiN and AuAl₂, and in an earlier test by 38 in VN."}, "notes": ["The spectrum is that of independent particles, without local fields or spin–orbit coupling. The free electrons' damping isn't calculated, but taken as 0.1 eV. The transitions between bands are smeared by 0.1 eV, and their lifetimes, which would smooth peaks and dips, are left out.", "A reflectance is a flat surface's at normal incidence, and the colour is that of its mirror reflection in daylight. They and ε are means over polarisations. The film is free-standing and has that mean ε, and the sunlight is AM1.5G. The sphere is far smaller than the wavelength, and a value for a range is a mean over photon energy.", "r²SCAN puts the filled d bands of Au too high, so any transitions from them begin too low, in a true metal by some tenths of an eV.", "The lowest plasmon is taken as the first energy at which ε₁ rises through zero with an ε₂ under 2, or under 5 if that zero is sharp. The strongest peak of energy loss can lie far higher. Over 8 eV ε₁ often grazes zero, so the plasmon can be many eV wide, and another zero could have counted. Its energy hasn't been tested against measurement."], "values": {"unscreened_plasma_energy_of_free_electrons_eV": 6.48, "least_unscreened_plasma_energy_over_polarisations_eV": 6.06, "polarisation_of_plasmon_and_onset": "none, as they are those of the mean ε", "lowest_plasmon_eV": 10.34, "interband_onset_eV": null, "reflectance_percent": {"450 nm": 70, "550 nm": 74, "633 nm": 77, "650 nm": 78}, "permittivity_at_633_nm": {"ε1": -21, "ε2": 17}, "interband_ε2": {"0.5 eV": 138, "0.75 eV": 77, "1 eV": 42, "1.25 eV": 31, "1.5 eV": 28, "2 eV": 16, "3 eV": 8.5, "5 eV": 4.0}, "plasmonic_quality_−ε1/ε2_at_633_nm": 1.2, "colour_CIELAB": {"L*": 89, "a*": 1, "b*": 4, "C*": 4}, "sunlight_absorbed_by_an_opaque_piece_percent": 22, "daylight_through_a_10_nm_film_percent": 23, "width_of_hyperbolic_range_eV": 0.0, "absorption_of_a_small_sphere_in_water_um2_per_um3": {"400 to 700 nm": 14, "700 to 1350 nm": 2.5}, "mean_interband_ε2_from_800_to_2500_nm": 55}, "structure": {"cell": {"a": 7.26, "b": 3.779, "c": 8.574, "beta": 111.47}, "sites": [["Ag", "2e", 0.1174, 0.25, 0.1187], ["Au", "2e", 0.126, 0.25, 0.4517], ["Au", "2e", 0.5806, 0.25, 0.315], ["Au", "2e", 0.6249, 0.25, 0.9558], ["In", "2e", 0.1584, 0.25, 0.7898], ["Ga", "2e", 0.6625, 0.25, 0.6394]], "relaxed_in": "r²SCAN", "starting_structure": "a calculated one from the Alexandria database"}, "ground_state": {"method": "r²SCAN", "program": "dft", "energy_above_hull_meV_per_atom": 74, "magnetic_order": "none"}, "notes_on_the_results": {"notes": ["The free electrons' plasma energy is 6.48 eV (6.7 along b, 6.7 at 14° from a and 6.1 at 36° from c). With the transitions between bands, the lowest plasmon lies at 10.34 eV, where the mean ε₁ rises through zero and ε₂, with the free electrons' part, is 1.8.", "The mean ε₂ of the transitions between bands is already over 1 at 0.3 eV, the lowest energy that is looked at, so no onset is given. A clear window, in which it stays under 1 just above the plasmon, is looked for only where the plasmon lies under 5 eV.", "At 633 nm, by axis, ε is −26 + 18i along b, −23 + 16i nearly perpendicular to the bc plane and −14 + 18i at 5° from c. Depending on the polarisation, the reflectance runs from 70 to 82%, a contrast of 11 points by the unrounded values.", "The absorption of a small sphere of it in water has no strong, clear peak between 0.5 and 5 eV, but rises to 112 μm² per μm³ by 5 eV. The sphere's plasmon needs ε₁ near −3.5 and a small ε₂."]}, "run_times": {"this_property": ["r²SCAN single point with independent-particle optics (12 atoms, 280 k-points, 140-point k-mesh for the optics, 169 bands, k·p interpolation between the k-points): 46 s on 16 vCPUs (AMD EPYC)."]}}